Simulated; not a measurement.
{"material": "amorphous Mg₀.₆Sc₀.₄O₁.₂ on monolayer MoTe₂", "family": "amorphous insulators on monolayer channels", "design": {"channel": "MoTe2", "host": "Mg", "guest": "Sc", "share": 0.4, "nitrogen": 0}, "what": "one cell of amorphous Mg₀.₆Sc₀.₄O₁.₂", "formula": "Mg33Sc22O66", "method": "Quenched from the melt with the learned potential PET-MAD, which also gave the vibrations, and relaxed with its cell in r²SCAN (our DFT code). The gap with vibrations is from one snapshot, so its difference from the gap at rest is noisy. A gap is at Γ. It passes over one filled level for every 20 anions, and up to as many empty ones that are spread over fewer than ten atoms. The optical permittivity is from r²SCAN in VASP.", "check_against_measurements": {"summary": "This method failed its check, against 20 barriers for holes by photoemission on MoS₂ and WS₂ of one or more layers. A change of insulator was 1.31 eV off (root mean square), where 0.5 was allowed and predicting no change gives 1.28. The values were 1.0 eV off, and the worst, one each of TiO₂ and ZnO, 2.5 eV. Three changes of channel on silica were 0.95 eV off, against 0.57. Six conduction edges by internal photoemission were from 0.4 eV too low to 1.4 eV too high. These figures are from before hydrogen was tethered to the anions in the melt. The channel's gap, which the barrier for electrons subtracts, is unchecked, as are the density, the permittivity and the bonds.", "properties": {}}, "caveats": ["By our own rule, a cell is partly crystallised if its cations' strongest Bragg peak is over half a perfect crystal's. Glassy ones have 0.15 to 0.4 of it, and some lie between.", "The hybrid's gaps of these glasses can miss those of real films by about 2 eV either way. Silica's is 9.9 eV against a measured 8.9 (Afanas'ev and Stesmans, 2000)."], "quench_ps": 13.8, "partly_crystallised": false, "density_g_cm3": 3.253, "optical_permittivity_zz": 3.491, "gap_ev": {"r2scan": 4.101, "hse06": 5.104, "dielectric_dependent_pbe0": 6.183, "dielectric_dependent_pbe0_with_vibrations": 5.903}, "cations": {"Mg": {"anions_around": 4.727, "median_bond_angstrom": 2.034}, "Sc": {"anions_around": 5.591, "median_bond_angstrom": 2.1}}, "largest_force_left_ev_angstrom": 0.036, "structure_from_learned_potential": {"lattice_angstrom": [[11.341, 0.0, 0.0], [0.0, 11.341, 0.0], [0.0, 0.0, 11.341]], "sites_fractional": [["Mg", 0.7217, 0.5665, 0.5429], ["Mg", 0.5698, 0.411, 0.9834], ["O", 0.361, 0.8221, 0.618], ["Mg", 0.3808, 0.2207, 0.4498], ["O", 0.0818, 0.2282, 0.7067], ["O", 0.8101, 0.2768, 0.6519], ["O", 0.8928, 0.5868, 0.6122], ["Sc", 0.4556, 0.4587, 0.3375], ["Sc", 0.879, 0.7688, 0.3448], ["O", 0.8343, 0.0786, 0.1308], ["Mg", 0.5677, 0.114, 0.9563], ["O", 0.7403, 0.7265, 0.4475], ["Mg", 0.2518, 0.5981, 0.7033], ["O", 0.4035, 0.4425, 0.1543], ["O", 0.0463, 0.7986, 0.9917], ["O", 0.4341, 0.0602, 0.3525], ["Mg", 0.8452, 0.0831, 0.2995], ["Sc", 0.3893, 0.9436, 0.4923], ["O", 0.3808, 0.404, 0.4854], ["Sc", 0.2626, 0.1184, 0.9373], ["O", 0.956, 0.4101, 0.7877], ["O", 0.6497, 0.5082, 0.6884], ["O", 0.2067, 0.2231, 0.4754], ["O", 0.3051, 0.1675, 0.1136], ["Sc", 0.1577, 0.9202, 0.092], ["Sc", 0.9167, 0.2129, 0.7728], ["O", 0.4166, 0.4441, 0.9087], ["O", 0.6332, 0.1285, 0.5121], ["Mg", 0.6795, 0.3428, 0.7396], ["O", 0.119, 0.7864, 0.2188], ["O", 0.5509, 0.766, 0.1815], ["Mg", 0.2825, 0.762, 0.2757], ["Mg", 0.5421, 0.7738, 0.7069], ["Sc", 0.4892, 0.6071, 0.128], ["O", 0.7143, 0.7578, 0.7704], ["Mg", 0.8669, 0.7614, 0.6137], ["O", 0.4834, 0.2831, 0.318], ["O", 0.6794, 0.9914, 0.3091], ["Mg", 0.7356, 0.932, 0.1217], ["Mg", 0.3824, 0.3121, 0.8093], ["O", 0.8088, 0.9289, 0.5971], ["O", 0.2472, 0.8645, 0.4171], ["O", 0.0029, 0.7616, 0.4808], ["Mg", 0.4439, 0.6179, 0.8808], ["O", 0.5178, 0.3029, 0.6927], ["Mg", 0.9397, 0.0068, 0.5204], ["O", 0.2922, 0.9315, 0.9676], ["Mg", 0.5198, 0.9288, 0.2547], ["O", 0.8826, 0.2367, 0.9473], ["O", 0.7865, 0.9256, 0.948], ["O", 0.7376, 0.2472, 0.2937], ["O", 0.2126, 0.032, 0.7799], ["Sc", 0.1338, 0.3752, 0.7956], ["Mg", 0.9686, 0.5924, 0.7707], ["O", 0.3397, 0.6637, 0.0207], ["Mg", 0.3084, 0.0519, 0.2417], ["O", 0.4226, 0.1411, 0.8538], ["O", 0.8503, 0.4069, 0.134], ["O", 0.5838, 0.5915, 0.9821], ["Mg", 0.6998, 0.5864, 0.8407], ["Mg", 0.5943, 0.1516, 0.3376], ["Mg", 0.2813, 0.4459, 0.0271], ["Mg", 0.162, 0.7978, 0.558], ["O", 0.3716, 0.0958, 0.5905], ["Sc", 0.175, 0.6805, 0.9435], ["Mg", 0.4413, 0.2695, 0.1516], ["O", 0.4668, 0.8054, 0.8615], ["O", 0.425, 0.6179, 0.7061], ["Sc", 0.4438, 0.8563, 0.0342], ["O", 0.1362, 0.5594, 0.8241], ["O", 0.521, 0.8446, 0.4233], ["O", 0.0733, 0.3013, 0.2397], ["O", 0.7121, 0.4089, 0.8921], ["O", 0.9184, 0.1608, 0.4458], ["O", 0.0492, 0.417, 0.497], ["O", 0.865, 0.5999, 0.9174], ["O", 0.5394, 0.5816, 0.4878], ["O", 0.6117, 0.5301, 0.2592], ["O", 0.9598, 0.5924, 0.2937], ["Sc", 0.8698, 0.4175, 0.953], ["Mg", 0.0161, 0.4483, 0.1954], ["O", 0.2219, 0.3021, 0.9266], ["Sc", 0.8656, 0.7755, 0.9199], ["Sc", 0.0634, 0.9251, 0.7781], ["Sc", 0.4836, 0.4693, 0.6266], ["O", 0.2759, 0.4092, 0.6961], ["O", 0.0902, 0.0647, 0.005], ["Sc", 0.5341, 0.1212, 0.6802], ["Sc", 0.7416, 0.954, 0.7689], ["O", 0.6635, 0.1094, 0.8056], ["O", 0.0907, 0.9649, 0.5976], ["O", 0.3932, 0.6384, 0.3201], ["O", 0.2072, 0.6239, 0.5402], ["O", 0.5751, 0.9404, 0.6522], ["Sc", 0.3312, 0.8934, 0.7847], ["O", 0.9236, 0.9384, 0.3595], ["Sc", 0.7557, 0.4246, 0.2877], ["Sc", 0.9993, 0.6861, 0.1417], ["Mg", 0.7672, 0.2361, 0.1087], ["Mg", 0.3762, 0.6743, 0.5037], ["O", 0.7792, 0.4231, 0.4598], ["O", 0.5907, 0.2547, 0.0596], ["Sc", 0.6667, 0.9478, 0.491], ["O", 0.3447, 0.8928, 0.1841], ["Mg", 0.0521, 0.2649, 0.4043], ["O", 0.9567, 0.7792, 0.7652], ["Mg", 0.033, 0.5884, 0.4702], ["Mg", 0.9116, 0.0635, 0.9798], ["Mg", 0.093, 0.909, 0.3457], ["Mg", 0.2162, 0.3986, 0.532], ["O", 0.1064, 0.5495, 0.0724], ["O", 0.8496, 0.7821, 0.1603], ["O", 0.923, 0.0345, 0.7958], ["O", 0.56, 0.9823, 0.0753], ["O", 0.1403, 0.0303, 0.236], ["Mg", 0.7698, 0.2436, 0.4861], ["Sc", 0.189, 0.1183, 0.6207], ["O", 0.1983, 0.7797, 0.7843], ["Mg", 0.9078, 0.4136, 0.5976], ["Mg", 0.1214, 0.1758, 0.1438], ["Sc", 0.5848, 0.6943, 0.3515]]}, "structure_after_r2scan": {"lattice_angstrom": [[11.28, -0.05, -0.086], [-0.05, 11.274, -0.057], [-0.086, -0.057, 11.428]], "sites_fractional": [["Mg", 0.722, 0.5671, 0.5436], ["Mg", 0.573, 0.4108, 0.9821], ["O", 0.3603, 0.8221, 0.6198], ["Mg", 0.3821, 0.2196, 0.4513], ["O", 0.0797, 0.2287, 0.7041], ["O", 0.8082, 0.2774, 0.651], ["O", 0.8955, 0.5874, 0.611], ["Sc", 0.4529, 0.4581, 0.3382], ["Sc", 0.8804, 0.7669, 0.3392], ["O", 0.8349, 0.0799, 0.131], ["Mg", 0.5677, 0.1133, 0.9571], ["O", 0.7439, 0.725, 0.4446], ["Mg", 0.2532, 0.6042, 0.7029], ["O", 0.3984, 0.4432, 0.1573], ["O", 0.045, 0.7962, 0.9914], ["O", 0.434, 0.0581, 0.356], ["Mg", 0.8443, 0.0826, 0.2988], ["Sc", 0.3907, 0.9434, 0.4944], ["O", 0.3823, 0.402, 0.4861], ["Sc", 0.2598, 0.1195, 0.9395], ["O", 0.956, 0.4104, 0.7886], ["O", 0.6514, 0.5108, 0.6882], ["O", 0.2071, 0.2215, 0.4767], ["O", 0.3047, 0.1662, 0.1138], ["Sc", 0.1557, 0.9198, 0.093], ["Sc", 0.9156, 0.2148, 0.7731], ["O", 0.417, 0.4433, 0.9128], ["O", 0.6306, 0.1296, 0.513], ["Mg", 0.6807, 0.3466, 0.7385], ["O", 0.116, 0.7841, 0.2172], ["O", 0.5501, 0.7645, 0.1854], ["Mg", 0.2816, 0.7607, 0.2732], ["Mg", 0.5398, 0.7737, 0.7108], ["Sc", 0.4905, 0.6047, 0.1294], ["O", 0.7109, 0.7597, 0.781], ["Mg", 0.8769, 0.7622, 0.6037], ["O", 0.4812, 0.2816, 0.3169], ["O", 0.6794, 0.9915, 0.3123], ["Mg", 0.736, 0.931, 0.1186], ["Mg", 0.3832, 0.3108, 0.811], ["O", 0.8111, 0.9278, 0.5959], ["O", 0.25, 0.8592, 0.4171], ["O", 0.0069, 0.7603, 0.4766], ["Mg", 0.4445, 0.6172, 0.8841], ["O", 0.5174, 0.3034, 0.6949], ["Mg", 0.9398, 0.008, 0.5174], ["O", 0.2873, 0.9274, 0.9673], ["Mg", 0.5195, 0.9265, 0.2566], ["O", 0.8853, 0.238, 0.9471], ["O", 0.7876, 0.9287, 0.9479], ["O", 0.7372, 0.248, 0.2937], ["O", 0.2104, 0.0345, 0.7808], ["Sc", 0.1351, 0.3764, 0.7932], ["Mg", 0.9672, 0.5928, 0.7709], ["O", 0.3395, 0.664, 0.0205], ["Mg", 0.3097, 0.0528, 0.2419], ["O", 0.4211, 0.1386, 0.8562], ["O", 0.8498, 0.4065, 0.1336], ["O", 0.586, 0.5928, 0.9852], ["Mg", 0.699, 0.5869, 0.8437], ["Mg", 0.5935, 0.1514, 0.3376], ["Mg", 0.2788, 0.4488, 0.0266], ["Mg", 0.1655, 0.797, 0.5576], ["O", 0.3722, 0.0951, 0.594], ["Sc", 0.1755, 0.6853, 0.9396], ["Mg", 0.4416, 0.2716, 0.1505], ["O", 0.4649, 0.8082, 0.8629], ["O", 0.4275, 0.6181, 0.7117], ["Sc", 0.4409, 0.8552, 0.0349], ["O", 0.138, 0.5611, 0.8218], ["O", 0.5205, 0.8426, 0.4255], ["O", 0.0736, 0.3008, 0.2427], ["O", 0.7135, 0.4099, 0.8915], ["O", 0.9169, 0.1616, 0.4459], ["O", 0.0497, 0.416, 0.4972], ["O", 0.8675, 0.601, 0.919], ["O", 0.538, 0.5828, 0.4889], ["O", 0.6109, 0.5282, 0.2611], ["O", 0.9583, 0.5903, 0.2903], ["Sc", 0.873, 0.4184, 0.9544], ["Mg", 0.0175, 0.4471, 0.1947], ["O", 0.2211, 0.3016, 0.9239], ["Sc", 0.8624, 0.777, 0.9153], ["Sc", 0.0614, 0.9274, 0.7735], ["Sc", 0.4821, 0.4708, 0.6283], ["O", 0.2784, 0.409, 0.6961], ["O", 0.089, 0.0645, 0.0072], ["Sc", 0.5369, 0.122, 0.6802], ["Sc", 0.7423, 0.9532, 0.7682], ["O", 0.6639, 0.1083, 0.808], ["O", 0.0908, 0.965, 0.5955], ["O", 0.3917, 0.6375, 0.3195], ["O", 0.2096, 0.621, 0.5391], ["O", 0.5771, 0.9394, 0.6515], ["Sc", 0.3307, 0.8973, 0.7855], ["O", 0.9247, 0.9377, 0.3581], ["Sc", 0.7583, 0.4265, 0.2881], ["Sc", 0.9958, 0.6828, 0.1348], ["Mg", 0.7674, 0.2372, 0.1105], ["Mg", 0.3756, 0.6772, 0.4981], ["O", 0.7794, 0.4243, 0.4593], ["O", 0.5909, 0.2563, 0.0599], ["Sc", 0.6669, 0.9478, 0.4918], ["O", 0.3431, 0.8925, 0.1838], ["Mg", 0.0524, 0.2638, 0.4049], ["O", 0.9545, 0.7802, 0.763], ["Mg", 0.0337, 0.5865, 0.4674], ["Mg", 0.9103, 0.0653, 0.9796], ["Mg", 0.0946, 0.9067, 0.346], ["Mg", 0.2179, 0.4, 0.5326], ["O", 0.104, 0.5455, 0.0686], ["O", 0.848, 0.7806, 0.1579], ["O", 0.922, 0.0353, 0.7947], ["O", 0.5596, 0.9819, 0.0769], ["O", 0.1407, 0.0297, 0.2382], ["Mg", 0.7688, 0.2446, 0.4851], ["Sc", 0.1893, 0.1197, 0.6213], ["O", 0.1965, 0.7811, 0.7798], ["Mg", 0.9091, 0.4132, 0.5962], ["Mg", 0.12, 0.1745, 0.1467], ["Sc", 0.5854, 0.693, 0.3532]]}, "run_times": ["r²SCAN and HSE06 on the channel in our DFT code, 2 runs (3 to 12 atoms): 17 to 235 s each on 16 vCPUs (AMD EPYC, Intel Xeon).", "melt, quench and vibrations of the glass with PET-MAD, 6 runs (121 atoms): 1,260 to 1,463 s each on 4 vCPUs (Intel Xeon).", "r²SCAN relaxation of the glass in our DFT code, 6 runs (121 atoms): 121 to 938 s each on 16 vCPUs (AMD EPYC).", "levels of the glass in our DFT code, once with HSE06 and twice with dielectric-dependent PBE0, 6 runs (121 atoms): 305 to 726 s each on 16 vCPUs (AMD EPYC, Intel Xeon).", "melt and quench of the film with PET-MAD, 16 runs (177 atoms): 2,925 to 3,679 s each on 4 vCPUs (AMD EPYC).", "relaxation of the sheet on the film with PET-MAD and D3, 16 runs (213 atoms): 441 to 1,087 s each on 4 vCPUs (AMD EPYC, Intel Xeon).", "r²SCAN+rVV10 relaxation of the stack in our DFT code, 16 runs (213 atoms): 95 to 365 s each on 16 vCPUs (AMD EPYC, Intel Xeon)."]}